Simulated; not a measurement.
{"material": "amorphous LuYO₃ on 4H-SiC", "family": "amorphous insulators on GaN and silicon carbide", "design": {"channel": "4H-SiC", "host": "Y", "guest": "Lu", "share": 0.5, "nitrogen": 0}, "what": "one periodic stack of partly crystallised LuYO₃ and 4H-SiC(0001), with two interfaces", "formula": "Lu18Y18C120H24O66Si120", "method": "Quenched from the melt with the learned potential PET-MAD, and partly relaxed in r²SCAN with the channel's inner planes held. The barriers use this stack's line-up, HSE06 edges for the channel, and dielectric-dependent PBE0 edges for the vibrating glass. The channel is two mirrored halves, whose backs are capped with hydrogen and face each other across a gap.", "check_against_measurements": {"summary": "Barriers for holes were compared with 18 photoemission values from three groups, mostly of simple oxides on GaN. A change of insulator within one group's values was 0.63 eV off, against 1.03 eV for predicting no change, but among the metal oxides alone it was hardly better than predicting no change. Barriers for electrons failed the same check (1.6 eV off, no better than no change), and oxynitrides, the interface's own dipole and the other properties are unchecked.", "properties": {"barrier for holes": {"bar": "missed, with an error in a change of 0.63 eV, where 0.5 was allowed and predicting no change gives 1.03", "least_change_taken_as_resolved": "0.65 eV"}}, "failed": {"barrier for electrons": "an error in a change of 1.63 eV, against a bar of 0.50 and 1.60 for predicting no change"}}, "known_limit": "Against 12 measured cases on GaN and SiC, ten of this method's conduction edges were within about 0.8 eV, as often high as low. MgO's was about 3 eV too low, and that of an oxide of Al and Ti 1.5 eV too high. So a change in the barrier for electrons between insulators was no better than predicting none.", "caveats": ["By our own rule, a cell is partly crystallised if its cations' strongest Bragg peak is over half a perfect crystal's. Glassy ones have 0.15 to 0.4 of it, and some lie between.", "The hybrid's gaps of these glasses can miss those of real films by about 2 eV either way. Silica's is 9.9 eV against a measured 8.9 (Afanas'ev and Stesmans, 2000), and MgO's barriers on GaN are 2.3 eV for holes and 0.1 for electrons, against a measured 1.2 and 2.8 (Supardan and colleagues, 2019)."], "quench_ps": 13.8, "partly_crystallised": true, "strongest_bragg_peak_of_the_cations": 0.601, "barriers_ev": {"electrons": -0.067, "holes": 2.597}, "r2scan_gap_at_one_k_point_ev": 2.299, "largest_force_left_ev_angstrom": 0.243, "structure_from_learned_potential": {"lattice_angstrom": [[9.228, 5.328, 0.0], [-9.228, 5.328, 0.0], [0.0, 0.0, 44.864]], "sites_fractional": [["Si", 0.9987, 0.5071, 0.6106], ["Si", 0.1708, 0.838, 0.6091], ["Si", 0.0054, 0.0083, 0.6101], ["Si", 0.1687, 0.3379, 0.611], ["Si", 0.3296, 0.6676, 0.6127], ["Si", 0.3365, 0.1727, 0.611], ["Si", 0.5024, 0.5072, 0.6115], ["Si", 0.669, 0.8383, 0.6107], ["Si", 0.5047, 0.0067, 0.6115], ["Si", 0.6689, 0.3364, 0.6128], ["Si", 0.8352, 0.6761, 0.611], ["Si", 0.8383, 0.1724, 0.6121], ["C", 0.1674, 0.6693, 0.5964], ["C", 0.3376, 0.0065, 0.5968], ["C", 0.1712, 0.1732, 0.5965], ["C", 0.3349, 0.5046, 0.5975], ["C", 0.4988, 0.8355, 0.5982], ["C", 0.5033, 0.339, 0.5981], ["C", 0.6677, 0.6714, 0.5967], ["C", 0.836, 0.0049, 0.597], ["C", 0.671, 0.172, 0.5975], ["C", 0.8315, 0.5048, 0.5976], ["C", 0.0033, 0.8393, 0.5964], ["C", 0.0022, 0.3395, 0.5974], ["Si", 0.167, 0.6667, 0.5546], ["Si", 0.3343, 0.0014, 0.5547], ["Si", 0.1676, 0.1678, 0.5546], ["Si", 0.3336, 0.5009, 0.5551], ["Si", 0.4993, 0.8334, 0.5554], ["Si", 0.5007, 0.3343, 0.5553], ["Si", 0.6666, 0.6672, 0.5547], ["Si", 0.8335, 0.0009, 0.5549], ["Si", 0.6675, 0.1677, 0.5552], ["Si", 0.8325, 0.5004, 0.5551], ["Si", 0.0003, 0.8342, 0.5546], ["Si", 0.0002, 0.3343, 0.5551], ["C", 0.1667, 0.5, 0.5408], ["C", 0.3333, 0.8333, 0.5408], ["C", 0.1667, 1.0, 0.5408], ["C", 0.3333, 0.3333, 0.5408], ["C", 0.5, 0.6667, 0.5408], ["C", 0.5, 0.1667, 0.5408], ["C", 0.6667, 0.5, 0.5408], ["C", 0.8333, 0.8333, 0.5408], ["C", 0.6667, 1.0, 0.5408], ["C", 0.8333, 0.3333, 0.5408], ["C", 0.0, 0.6667, 0.5408], ["C", 0.0, 0.1667, 0.5408], ["Si", 0.1667, 0.5, 0.4986], ["Si", 0.3333, 0.8333, 0.4986], ["Si", 0.1667, 1.0, 0.4986], ["Si", 0.3333, 0.3333, 0.4986], ["Si", 0.5, 0.6667, 0.4986], ["Si", 0.5, 0.1667, 0.4986], ["Si", 0.6667, 0.5, 0.4986], ["Si", 0.8333, 0.8333, 0.4986], ["Si", 0.6667, 1.0, 0.4986], ["Si", 0.8333, 0.3333, 0.4986], ["Si", 0.0, 0.6667, 0.4986], ["Si", 0.0, 0.1667, 0.4986], ["C", 0.1667, 0.6667, 0.4845], ["C", 0.3333, 0.0, 0.4845], ["C", 0.1667, 0.1667, 0.4845], ["C", 0.3333, 0.5, 0.4845], ["C", 0.5, 0.8333, 0.4845], ["C", 0.5, 0.3333, 0.4845], ["C", 0.6667, 0.6667, 0.4845], ["C", 0.8333, 0.0, 0.4845], ["C", 0.6667, 0.1667, 0.4845], ["C", 0.8333, 0.5, 0.4845], ["C", 0.0, 0.8333, 0.4845], ["C", 0.0, 0.3333, 0.4845], ["Si", 0.1667, 0.6667, 0.4424], ["Si", 0.3333, 0.0, 0.4424], ["Si", 0.1667, 0.1667, 0.4424], ["Si", 0.3333, 0.5, 0.4424], ["Si", 0.5, 0.8333, 0.4424], ["Si", 0.5, 0.3333, 0.4424], ["Si", 0.6667, 0.6667, 0.4424], ["Si", 0.8333, 0.0, 0.4424], ["Si", 0.6667, 0.1667, 0.4424], ["Si", 0.8333, 0.5, 0.4424], ["Si", 0.0, 0.8333, 0.4424], ["Si", 0.0, 0.3333, 0.4424], ["C", 1.0, 0.5, 0.4286], ["C", 0.1667, 0.8333, 0.4286], ["C", 0.0, 0.0, 0.4286], ["C", 0.1667, 0.3333, 0.4286], ["C", 0.3333, 0.6667, 0.4286], ["C", 0.3333, 0.1667, 0.4286], ["C", 0.5, 0.5, 0.4286], ["C", 0.6667, 0.8333, 0.4286], ["C", 0.5, 1.0, 0.4286], ["C", 0.6667, 0.3333, 0.4286], ["C", 0.8333, 0.6667, 0.4286], ["C", 0.8333, 0.1667, 0.4286], ["Si", 1.0, 0.5, 0.3863], ["Si", 0.1667, 0.8333, 0.3863], ["Si", 0.0, 0.0, 0.3863], ["Si", 0.1667, 0.3333, 0.3863], ["Si", 0.3333, 0.6667, 0.3863], ["Si", 0.3333, 0.1667, 0.3863], ["Si", 0.5, 0.5, 0.3863], ["Si", 0.6667, 0.8333, 0.3863], ["Si", 0.5, 1.0, 0.3863], ["Si", 0.6667, 0.3333, 0.3863], ["Si", 0.8333, 0.6667, 0.3863], ["Si", 0.8333, 0.1667, 0.3863], ["C", 0.1667, 0.6667, 0.3723], ["C", 0.3333, 0.0, 0.3723], ["C", 0.1667, 0.1667, 0.3723], ["C", 0.3333, 0.5, 0.3723], ["C", 0.5, 0.8333, 0.3723], ["C", 0.5, 0.3333, 0.3723], ["C", 0.6667, 0.6667, 0.3723], ["C", 0.8333, 0.0, 0.3723], ["C", 0.6667, 0.1667, 0.3723], ["C", 0.8333, 0.5, 0.3723], ["C", 0.0, 0.8333, 0.3723], ["C", 0.0, 0.3333, 0.3723], ["H", 0.1667, 0.6667, 0.3484], ["H", 0.3333, 0.0, 0.3484], ["H", 0.1667, 0.1667, 0.3484], ["H", 0.3333, 0.5, 0.3484], ["H", 0.5, 0.8333, 0.3484], ["H", 0.5, 0.3333, 0.3484], ["H", 0.6667, 0.6667, 0.3484], ["H", 0.8333, 0.0, 0.3484], ["H", 0.6667, 0.1667, 0.3484], ["H", 0.8333, 0.5, 0.3484], ["H", 0.0, 0.8333, 0.3484], ["H", 0.0, 0.3333, 0.3484], ["Si", 0.9985, 0.5077, 0.002], ["Si", 0.1685, 0.8354, 0.9994], ["Si", 0.0016, 0.0013, 0.9976], ["Si", 0.1693, 0.336, 0.0012], ["Si", 0.3311, 0.6681, 0.0008], ["Si", 0.333, 0.1647, 0.9999], ["Si", 0.4952, 0.4987, 0.9974], ["Si", 0.6628, 0.8315, 0.9977], ["Si", 0.5036, 0.0007, 0.0007], ["Si", 0.6671, 0.3305, 0.0007], ["Si", 0.827, 0.6632, 0.9982], ["Si", 0.8321, 0.1663, 0.9997], ["C", 0.1666, 0.6703, 0.015], ["C", 0.3342, 0.0, 0.0141], ["C", 0.1661, 0.1665, 0.0135], ["C", 0.3339, 0.5012, 0.0141], ["C", 0.5001, 0.8327, 0.0141], ["C", 0.4989, 0.3339, 0.013], ["C", 0.6622, 0.6647, 0.0122], ["C", 0.8331, 0.9989, 0.0125], ["C", 0.6687, 0.1665, 0.0149], ["C", 0.8299, 0.501, 0.0148], ["C", 0.9979, 0.8323, 0.012], ["C", 0.0, 0.3362, 0.0132], ["Si", 0.1669, 0.6679, 0.0566], ["Si", 0.3334, 0.9999, 0.0561], ["Si", 0.1663, 0.1662, 0.0559], ["Si", 0.3342, 0.5003, 0.0561], ["Si", 0.5005, 0.8332, 0.056], ["Si", 0.4997, 0.3339, 0.0556], ["Si", 0.6656, 0.6661, 0.0551], ["Si", 0.8331, 0.9993, 0.0553], ["Si", 0.6672, 0.1665, 0.0564], ["Si", 0.8325, 0.5006, 0.0564], ["Si", 0.9993, 0.8331, 0.0552], ["Si", 0.9998, 0.3336, 0.056], ["C", 0.1667, 0.5, 0.07], ["C", 0.3333, 0.8333, 0.07], ["C", 0.1667, 1.0, 0.07], ["C", 0.3333, 0.3333, 0.07], ["C", 0.5, 0.6667, 0.07], ["C", 0.5, 0.1667, 0.07], ["C", 0.6667, 0.5, 0.07], ["C", 0.8333, 0.8333, 0.07], ["C", 0.6667, 1.0, 0.07], ["C", 0.8333, 0.3333, 0.07], ["C", 0.0, 0.6667, 0.07], ["C", 0.0, 0.1667, 0.07], ["Si", 0.1667, 0.5, 0.1122], ["Si", 0.3333, 0.8333, 0.1122], ["Si", 0.1667, 1.0, 0.1122], ["Si", 0.3333, 0.3333, 0.1122], ["Si", 0.5, 0.6667, 0.1122], ["Si", 0.5, 0.1667, 0.1122], ["Si", 0.6667, 0.5, 0.1122], ["Si", 0.8333, 0.8333, 0.1122], ["Si", 0.6667, 1.0, 0.1122], ["Si", 0.8333, 0.3333, 0.1122], ["Si", 0.0, 0.6667, 0.1122], ["Si", 0.0, 0.1667, 0.1122], ["C", 0.1667, 0.6667, 0.1263], ["C", 0.3333, 0.0, 0.1263], ["C", 0.1667, 0.1667, 0.1263], ["C", 0.3333, 0.5, 0.1263], ["C", 0.5, 0.8333, 0.1263], ["C", 0.5, 0.3333, 0.1263], ["C", 0.6667, 0.6667, 0.1263], ["C", 0.8333, 0.0, 0.1263], ["C", 0.6667, 0.1667, 0.1263], ["C", 0.8333, 0.5, 0.1263], ["C", 0.0, 0.8333, 0.1263], ["C", 0.0, 0.3333, 0.1263], ["Si", 0.1667, 0.6667, 0.1684], ["Si", 0.3333, 0.0, 0.1684], ["Si", 0.1667, 0.1667, 0.1684], ["Si", 0.3333, 0.5, 0.1684], ["Si", 0.5, 0.8333, 0.1684], ["Si", 0.5, 0.3333, 0.1684], ["Si", 0.6667, 0.6667, 0.1684], ["Si", 0.8333, 0.0, 0.1684], ["Si", 0.6667, 0.1667, 0.1684], ["Si", 0.8333, 0.5, 0.1684], ["Si", 0.0, 0.8333, 0.1684], ["Si", 0.0, 0.3333, 0.1684], ["C", 1.0, 0.5, 0.1823], ["C", 0.1667, 0.8333, 0.1823], ["C", 0.0, 0.0, 0.1823], ["C", 0.1667, 0.3333, 0.1823], ["C", 0.3333, 0.6667, 0.1823], ["C", 0.3333, 0.1667, 0.1823], ["C", 0.5, 0.5, 0.1823], ["C", 0.6667, 0.8333, 0.1823], ["C", 0.5, 1.0, 0.1823], ["C", 0.6667, 0.3333, 0.1823], ["C", 0.8333, 0.6667, 0.1823], ["C", 0.8333, 0.1667, 0.1823], ["Si", 1.0, 0.5, 0.2245], ["Si", 0.1667, 0.8333, 0.2245], ["Si", 0.0, 0.0, 0.2245], ["Si", 0.1667, 0.3333, 0.2245], ["Si", 0.3333, 0.6667, 0.2245], ["Si", 0.3333, 0.1667, 0.2245], ["Si", 0.5, 0.5, 0.2245], ["Si", 0.6667, 0.8333, 0.2245], ["Si", 0.5, 1.0, 0.2245], ["Si", 0.6667, 0.3333, 0.2245], ["Si", 0.8333, 0.6667, 0.2245], ["Si", 0.8333, 0.1667, 0.2245], ["C", 0.1667, 0.6667, 0.2385], ["C", 0.3333, 0.0, 0.2385], ["C", 0.1667, 0.1667, 0.2385], ["C", 0.3333, 0.5, 0.2385], ["C", 0.5, 0.8333, 0.2385], ["C", 0.5, 0.3333, 0.2385], ["C", 0.6667, 0.6667, 0.2385], ["C", 0.8333, 0.0, 0.2385], ["C", 0.6667, 0.1667, 0.2385], ["C", 0.8333, 0.5, 0.2385], ["C", 0.0, 0.8333, 0.2385], ["C", 0.0, 0.3333, 0.2385], ["H", 0.1667, 0.6667, 0.2624], ["H", 0.3333, 0.0, 0.2624], ["H", 0.1667, 0.1667, 0.2624], ["H", 0.3333, 0.5, 0.2624], ["H", 0.5, 0.8333, 0.2624], ["H", 0.5, 0.3333, 0.2624], ["H", 0.6667, 0.6667, 0.2624], ["H", 0.8333, 0.0, 0.2624], ["H", 0.6667, 0.1667, 0.2624], ["H", 0.8333, 0.5, 0.2624], ["H", 0.0, 0.8333, 0.2624], ["H", 0.0, 0.3333, 0.2624], ["Y", 0.8583, 0.8843, 0.6795], ["O", 0.8886, 0.854, 0.7625], ["O", 0.6662, 0.3307, 0.6499], ["O", 0.1805, 0.8366, 0.6454], ["Y", 0.621, 0.4253, 0.9332], ["O", 0.4426, 0.6834, 0.8564], ["O", 0.6723, 0.8356, 0.6472], ["Y", 0.7304, 0.1618, 0.812], ["O", 0.673, 0.3243, 0.9648], ["O", 0.9952, 0.5231, 0.6471], ["O", 0.2078, 0.3969, 0.8311], ["O", 0.5135, 0.0061, 0.9649], ["Y", 0.3064, 0.9779, 0.8075], ["O", 0.8078, 0.4052, 0.8136], ["Lu", 0.4211, 0.4704, 0.85], ["O", 0.451, 0.6912, 0.7558], ["Lu", 0.6868, 0.7029, 0.74], ["O", 0.3484, 0.1843, 0.7065], ["O", 0.6621, 0.8327, 0.9612], ["O", 0.6537, 0.3235, 0.7154], ["Lu", 0.5975, 0.9211, 0.8684], ["O", 0.7725, 0.9043, 0.8904], ["O", 0.8151, 0.5073, 0.9061], ["Y", 0.9945, 0.6782, 0.9325], ["O", 0.2698, 0.7369, 0.8037], ["O", 0.0258, 0.2067, 0.9138], ["Y", 0.365, 0.9888, 0.9345], ["O", 0.0943, 0.8204, 0.8916], ["O", 0.8463, 0.1793, 0.6484], ["Lu", 0.1381, 0.1809, 0.8126], ["O", 0.8408, 0.171, 0.9627], ["Lu", 0.3453, 0.4516, 0.7491], ["O", 0.6398, 0.9306, 0.8208], ["Y", 0.4703, 0.7239, 0.805], ["O", 0.3396, 0.1767, 0.6484], ["O", 0.9052, 0.3245, 0.7116], ["Y", 0.7014, 0.177, 0.6817], ["O", 0.1008, 0.6271, 0.7091], ["Lu", 0.5951, 0.3908, 0.8027], ["O", 0.6728, 0.1617, 0.8603], ["Y", 0.0574, 0.4776, 0.8044], ["O", 0.8495, 0.6907, 0.8401], ["Y", 0.231, 0.7309, 0.8705], ["O", 0.0431, 0.5139, 0.8536], ["Lu", 0.0136, 0.3652, 0.942], ["O", 0.2037, 0.3698, 0.7094], ["O", 0.5444, 0.1673, 0.7885], ["Y", 0.096, 0.4504, 0.6796], ["O", 0.3217, 0.6648, 0.9651], ["O", 0.5086, 0.5308, 0.713], ["Lu", 0.0154, 0.2546, 0.7424], ["O", 0.027, 0.1263, 0.8539], ["O", 0.7216, 0.5415, 0.7677], ["Y", 0.5354, 0.3825, 0.6826], ["O", 0.4285, 0.2035, 0.9091], ["O", 0.5937, 0.4112, 0.8525], ["O", 0.4163, 0.8387, 0.9049], ["O", 0.4947, 0.0122, 0.7068], ["Lu", 0.0974, 0.3439, 0.8738], ["Lu", 0.8329, 0.9955, 0.9354], ["Lu", 0.4797, 0.1809, 0.8645], ["O", 0.1903, 0.2113, 0.7636], ["O", 0.3764, 0.9537, 0.852], ["O", 0.8432, 0.6983, 0.6472], ["O", 0.5095, 0.0181, 0.6479], ["O", 0.9972, 0.5241, 0.9657], ["O", 0.3276, 0.1563, 0.9634], ["Lu", 0.9148, 0.7243, 0.7943], ["O", 0.4829, 0.4913, 0.9597], ["Lu", 0.0079, 0.7023, 0.6755], ["Lu", 0.8584, 0.5033, 0.7335], ["O", 0.0849, 0.9389, 0.8143], ["O", 0.1682, 0.3357, 0.6476], ["Lu", 0.2359, 0.2368, 0.931], ["O", 0.1525, 0.5387, 0.9093], ["Y", 0.0966, 0.9907, 0.7408], ["O", 0.3184, 0.4082, 0.8953], ["O", 0.165, 0.4756, 0.7614], ["Lu", 0.1686, 0.1824, 0.6794], ["Lu", 0.331, 0.9971, 0.6755], ["O", 0.8336, 0.663, 0.7087], ["O", 0.3165, 0.6541, 0.6496], ["Y", 0.9591, 0.8999, 0.8636], ["Y", 0.4759, 0.1393, 0.7399], ["O", 0.2703, 0.9425, 0.7574], ["O", 0.8158, 0.6482, 0.9614], ["O", 0.6763, 0.8347, 0.7066], ["O", 0.1073, 0.9205, 0.6945], ["O", 0.481, 0.5164, 0.8019], ["O", 0.0091, 0.0104, 0.9606], ["O", 0.0165, 0.0249, 0.6463], ["Y", 0.2368, 0.7117, 0.7509], ["Y", 0.5011, 0.6883, 0.6779], ["O", 0.0135, 0.6204, 0.7709], ["O", 0.174, 0.839, 0.9624], ["O", 0.1767, 0.344, 0.964], ["O", 0.3523, 0.2067, 0.8269], ["Y", 0.3899, 0.6324, 0.9252], ["Lu", 0.8279, 0.4976, 0.8587], ["O", 0.9419, 0.2357, 0.7903], ["O", 0.5061, 0.5173, 0.6484], ["O", 0.9899, 0.0811, 0.7112]]}, "structure_after_r2scan": {"lattice_angstrom": [[9.228, 5.328, 0.0], [-9.228, 5.328, 0.0], [0.0, 0.0, 44.864]], "sites_fractional": [["Si", 0.0004, 0.5015, 0.6098], ["Si", 0.1652, 0.8294, 0.6089], ["Si", 0.0039, 0.0031, 0.6104], ["Si", 0.1695, 0.3339, 0.6113], ["Si", 0.3309, 0.6661, 0.6119], ["Si", 0.3351, 0.1671, 0.6116], ["Si", 0.502, 0.5021, 0.6115], ["Si", 0.6662, 0.834, 0.6111], ["Si", 0.501, 0.0007, 0.6106], ["Si", 0.6695, 0.3314, 0.6126], ["Si", 0.8335, 0.6703, 0.6105], ["Si", 0.838, 0.1691, 0.6123], ["C", 0.1669, 0.665, 0.5958], ["C", 0.3335, 0.0004, 0.5971], ["C", 0.1703, 0.1687, 0.5969], ["C", 0.3349, 0.5008, 0.5976], ["C", 0.4992, 0.8332, 0.5974], ["C", 0.5026, 0.3339, 0.5984], ["C", 0.6665, 0.6679, 0.5969], ["C", 0.8347, 0.0013, 0.5977], ["C", 0.67, 0.167, 0.5976], ["C", 0.8322, 0.5007, 0.5975], ["C", 0.0007, 0.835, 0.5963], ["C", 0.0023, 0.3343, 0.5974], ["Si", 0.1669, 0.666, 0.5543], ["Si", 0.3333, 0.0003, 0.5548], ["Si", 0.1676, 0.1671, 0.5548], ["Si", 0.3335, 0.5002, 0.5552], ["Si", 0.4997, 0.833, 0.5551], ["Si", 0.5005, 0.3334, 0.5554], ["Si", 0.6664, 0.6667, 0.5548], ["Si", 0.8332, 0.0003, 0.5551], ["Si", 0.6676, 0.1668, 0.5552], ["Si", 0.8325, 0.4998, 0.555], ["Si", 0.9998, 0.8336, 0.5545], ["Si", 0.0003, 0.3332, 0.555], ["C", 0.1667, 0.5, 0.5408], ["C", 0.3333, 0.8333, 0.5408], ["C", 0.1667, 1.0, 0.5408], ["C", 0.3333, 0.3333, 0.5408], ["C", 0.5, 0.6667, 0.5408], ["C", 0.5, 0.1667, 0.5408], ["C", 0.6667, 0.5, 0.5408], ["C", 0.8333, 0.8333, 0.5408], ["C", 0.6667, 1.0, 0.5408], ["C", 0.8333, 0.3333, 0.5408], ["C", 0.0, 0.6667, 0.5408], ["C", 0.0, 0.1667, 0.5408], ["Si", 0.1667, 0.5, 0.4986], ["Si", 0.3333, 0.8333, 0.4986], ["Si", 0.1667, 1.0, 0.4986], ["Si", 0.3333, 0.3333, 0.4986], ["Si", 0.5, 0.6667, 0.4986], ["Si", 0.5, 0.1667, 0.4986], ["Si", 0.6667, 0.5, 0.4986], ["Si", 0.8333, 0.8333, 0.4986], ["Si", 0.6667, 1.0, 0.4986], ["Si", 0.8333, 0.3333, 0.4986], ["Si", 0.0, 0.6667, 0.4986], ["Si", 0.0, 0.1667, 0.4986], ["C", 0.1667, 0.6667, 0.4845], ["C", 0.3333, 0.0, 0.4845], ["C", 0.1667, 0.1667, 0.4845], ["C", 0.3333, 0.5, 0.4845], ["C", 0.5, 0.8333, 0.4845], ["C", 0.5, 0.3333, 0.4845], ["C", 0.6667, 0.6667, 0.4845], ["C", 0.8333, 0.0, 0.4845], ["C", 0.6667, 0.1667, 0.4845], ["C", 0.8333, 0.5, 0.4845], ["C", 0.0, 0.8333, 0.4845], ["C", 0.0, 0.3333, 0.4845], ["Si", 0.1667, 0.6667, 0.4424], ["Si", 0.3333, 0.0, 0.4424], ["Si", 0.1667, 0.1667, 0.4424], ["Si", 0.3333, 0.5, 0.4424], ["Si", 0.5, 0.8333, 0.4424], ["Si", 0.5, 0.3333, 0.4424], ["Si", 0.6667, 0.6667, 0.4424], ["Si", 0.8333, 0.0, 0.4424], ["Si", 0.6667, 0.1667, 0.4424], ["Si", 0.8333, 0.5, 0.4424], ["Si", 0.0, 0.8333, 0.4424], ["Si", 0.0, 0.3333, 0.4424], ["C", 1.0, 0.5, 0.4286], ["C", 0.1667, 0.8333, 0.4286], ["C", 0.0, 0.0, 0.4286], ["C", 0.1667, 0.3333, 0.4286], ["C", 0.3333, 0.6667, 0.4286], ["C", 0.3333, 0.1667, 0.4286], ["C", 0.5, 0.5, 0.4286], ["C", 0.6667, 0.8333, 0.4286], ["C", 0.5, 1.0, 0.4286], ["C", 0.6667, 0.3333, 0.4286], ["C", 0.8333, 0.6667, 0.4286], ["C", 0.8333, 0.1667, 0.4286], ["Si", 1.0, 0.5, 0.3863], ["Si", 0.1667, 0.8333, 0.3863], ["Si", 0.0, 0.0, 0.3863], ["Si", 0.1667, 0.3333, 0.3863], ["Si", 0.3333, 0.6667, 0.3863], ["Si", 0.3333, 0.1667, 0.3863], ["Si", 0.5, 0.5, 0.3863], ["Si", 0.6667, 0.8333, 0.3863], ["Si", 0.5, 1.0, 0.3863], ["Si", 0.6667, 0.3333, 0.3863], ["Si", 0.8333, 0.6667, 0.3863], ["Si", 0.8333, 0.1667, 0.3863], ["C", 0.1667, 0.6667, 0.3723], ["C", 0.3333, 0.0, 0.3723], ["C", 0.1667, 0.1667, 0.3723], ["C", 0.3333, 0.5, 0.3723], ["C", 0.5, 0.8333, 0.3723], ["C", 0.5, 0.3333, 0.3723], ["C", 0.6667, 0.6667, 0.3723], ["C", 0.8333, 0.0, 0.3723], ["C", 0.6667, 0.1667, 0.3723], ["C", 0.8333, 0.5, 0.3723], ["C", 0.0, 0.8333, 0.3723], ["C", 0.0, 0.3333, 0.3723], ["H", 0.1667, 0.6667, 0.3484], ["H", 0.3333, 0.0, 0.3484], ["H", 0.1667, 0.1667, 0.3484], ["H", 0.3333, 0.5, 0.3484], ["H", 0.5, 0.8333, 0.3484], ["H", 0.5, 0.3333, 0.3484], ["H", 0.6667, 0.6667, 0.3484], ["H", 0.8333, 0.0, 0.3484], ["H", 0.6667, 0.1667, 0.3484], ["H", 0.8333, 0.5, 0.3484], ["H", 0.0, 0.8333, 0.3484], ["H", 0.0, 0.3333, 0.3484], ["Si", 0.9982, 0.5042, 0.0015], ["Si", 0.1627, 0.832, 0.9991], ["Si", 0.0001, 0.9992, 0.999], ["Si", 0.1692, 0.3351, 0.9997], ["Si", 0.3315, 0.6709, 1.0], ["Si", 0.3363, 0.1683, 1.0], ["Si", 0.4992, 0.4987, 0.9974], ["Si", 0.6598, 0.8286, 0.9994], ["Si", 0.5025, 0.0023, 0.0005], ["Si", 0.6702, 0.3332, 0.0012], ["Si", 0.829, 0.668, 0.9995], ["Si", 0.8274, 0.1594, 0.0001], ["C", 0.1654, 0.6684, 0.0144], ["C", 0.3316, 0.9992, 0.0132], ["C", 0.1669, 0.1673, 0.013], ["C", 0.3339, 0.5019, 0.0126], ["C", 0.4983, 0.8339, 0.0144], ["C", 0.5013, 0.3348, 0.0135], ["C", 0.662, 0.6639, 0.0134], ["C", 0.8319, 0.996, 0.0134], ["C", 0.6677, 0.1664, 0.015], ["C", 0.8328, 0.503, 0.0147], ["C", 0.9985, 0.8338, 0.0134], ["C", 0.9986, 0.3325, 0.0124], ["Si", 0.1666, 0.6675, 0.0562], ["Si", 0.3327, 0.9995, 0.0557], ["Si", 0.1665, 0.1666, 0.0557], ["Si", 0.334, 0.5005, 0.0555], ["Si", 0.4997, 0.8333, 0.0561], ["Si", 0.5004, 0.3341, 0.0558], ["Si", 0.6653, 0.6655, 0.0556], ["Si", 0.8329, 0.9987, 0.0557], ["Si", 0.6669, 0.1663, 0.0565], ["Si", 0.8331, 0.501, 0.0563], ["Si", 0.9997, 0.8335, 0.0557], ["Si", 0.9997, 0.3329, 0.0557], ["C", 0.1667, 0.5, 0.07], ["C", 0.3333, 0.8333, 0.07], ["C", 0.1667, 1.0, 0.07], ["C", 0.3333, 0.3333, 0.07], ["C", 0.5, 0.6667, 0.07], ["C", 0.5, 0.1667, 0.07], ["C", 0.6667, 0.5, 0.07], ["C", 0.8333, 0.8333, 0.07], ["C", 0.6667, 1.0, 0.07], ["C", 0.8333, 0.3333, 0.07], ["C", 0.0, 0.6667, 0.07], ["C", 0.0, 0.1667, 0.07], ["Si", 0.1667, 0.5, 0.1122], ["Si", 0.3333, 0.8333, 0.1122], ["Si", 0.1667, 1.0, 0.1122], ["Si", 0.3333, 0.3333, 0.1122], ["Si", 0.5, 0.6667, 0.1122], ["Si", 0.5, 0.1667, 0.1122], ["Si", 0.6667, 0.5, 0.1122], ["Si", 0.8333, 0.8333, 0.1122], ["Si", 0.6667, 1.0, 0.1122], ["Si", 0.8333, 0.3333, 0.1122], ["Si", 0.0, 0.6667, 0.1122], ["Si", 0.0, 0.1667, 0.1122], ["C", 0.1667, 0.6667, 0.1263], ["C", 0.3333, 0.0, 0.1263], ["C", 0.1667, 0.1667, 0.1263], ["C", 0.3333, 0.5, 0.1263], ["C", 0.5, 0.8333, 0.1263], ["C", 0.5, 0.3333, 0.1263], ["C", 0.6667, 0.6667, 0.1263], ["C", 0.8333, 0.0, 0.1263], ["C", 0.6667, 0.1667, 0.1263], ["C", 0.8333, 0.5, 0.1263], ["C", 0.0, 0.8333, 0.1263], ["C", 0.0, 0.3333, 0.1263], ["Si", 0.1667, 0.6667, 0.1684], ["Si", 0.3333, 0.0, 0.1684], ["Si", 0.1667, 0.1667, 0.1684], ["Si", 0.3333, 0.5, 0.1684], ["Si", 0.5, 0.8333, 0.1684], ["Si", 0.5, 0.3333, 0.1684], ["Si", 0.6667, 0.6667, 0.1684], ["Si", 0.8333, 0.0, 0.1684], ["Si", 0.6667, 0.1667, 0.1684], ["Si", 0.8333, 0.5, 0.1684], ["Si", 0.0, 0.8333, 0.1684], ["Si", 0.0, 0.3333, 0.1684], ["C", 1.0, 0.5, 0.1823], ["C", 0.1667, 0.8333, 0.1823], ["C", 0.0, 0.0, 0.1823], ["C", 0.1667, 0.3333, 0.1823], ["C", 0.3333, 0.6667, 0.1823], ["C", 0.3333, 0.1667, 0.1823], ["C", 0.5, 0.5, 0.1823], ["C", 0.6667, 0.8333, 0.1823], ["C", 0.5, 1.0, 0.1823], ["C", 0.6667, 0.3333, 0.1823], ["C", 0.8333, 0.6667, 0.1823], ["C", 0.8333, 0.1667, 0.1823], ["Si", 1.0, 0.5, 0.2245], ["Si", 0.1667, 0.8333, 0.2245], ["Si", 0.0, 0.0, 0.2245], ["Si", 0.1667, 0.3333, 0.2245], ["Si", 0.3333, 0.6667, 0.2245], ["Si", 0.3333, 0.1667, 0.2245], ["Si", 0.5, 0.5, 0.2245], ["Si", 0.6667, 0.8333, 0.2245], ["Si", 0.5, 1.0, 0.2245], ["Si", 0.6667, 0.3333, 0.2245], ["Si", 0.8333, 0.6667, 0.2245], ["Si", 0.8333, 0.1667, 0.2245], ["C", 0.1667, 0.6667, 0.2385], ["C", 0.3333, 0.0, 0.2385], ["C", 0.1667, 0.1667, 0.2385], ["C", 0.3333, 0.5, 0.2385], ["C", 0.5, 0.8333, 0.2385], ["C", 0.5, 0.3333, 0.2385], ["C", 0.6667, 0.6667, 0.2385], ["C", 0.8333, 0.0, 0.2385], ["C", 0.6667, 0.1667, 0.2385], ["C", 0.8333, 0.5, 0.2385], ["C", 0.0, 0.8333, 0.2385], ["C", 0.0, 0.3333, 0.2385], ["H", 0.1667, 0.6667, 0.2624], ["H", 0.3333, 0.0, 0.2624], ["H", 0.1667, 0.1667, 0.2624], ["H", 0.3333, 0.5, 0.2624], ["H", 0.5, 0.8333, 0.2624], ["H", 0.5, 0.3333, 0.2624], ["H", 0.6667, 0.6667, 0.2624], ["H", 0.8333, 0.0, 0.2624], ["H", 0.6667, 0.1667, 0.2624], ["H", 0.8333, 0.5, 0.2624], ["H", 0.0, 0.8333, 0.2624], ["H", 0.0, 0.3333, 0.2624], ["Y", 0.849, 0.8624, 0.6781], ["O", 0.87, 0.7961, 0.7595], ["O", 0.6696, 0.3197, 0.6497], ["O", 0.1597, 0.8143, 0.6451], ["Y", 0.5552, 0.3408, 0.9333], ["O", 0.417, 0.6209, 0.8559], ["O", 0.6641, 0.8307, 0.6479], ["Y", 0.7007, 0.0985, 0.8131], ["O", 0.6834, 0.3329, 0.9654], ["O", 0.9979, 0.5057, 0.6464], ["O", 0.1835, 0.342, 0.8314], ["O", 0.5118, 0.0113, 0.9645], ["Y", 0.2756, 0.9162, 0.8074], ["O", 0.7763, 0.3429, 0.8155], ["Lu", 0.3954, 0.4097, 0.8507], ["O", 0.4188, 0.6374, 0.7559], ["Lu", 0.6638, 0.6487, 0.7383], ["O", 0.3167, 0.1346, 0.709], ["O", 0.6509, 0.8225, 0.9633], ["O", 0.6225, 0.2667, 0.7142], ["Lu", 0.5738, 0.8547, 0.8688], ["O", 0.7541, 0.8527, 0.8915], ["O", 0.7688, 0.4553, 0.9077], ["Y", 0.9517, 0.6387, 0.9332], ["O", 0.2359, 0.6744, 0.8042], ["O", 0.9897, 0.1667, 0.9142], ["Y", 0.3493, 0.9102, 0.9348], ["O", 0.0557, 0.7533, 0.89], ["O", 0.8484, 0.1802, 0.6494], ["Lu", 0.116, 0.1263, 0.8131], ["O", 0.8263, 0.1464, 0.9633], ["Lu", 0.3177, 0.4005, 0.7484], ["O", 0.6108, 0.8664, 0.8206], ["Y", 0.4374, 0.6604, 0.8052], ["O", 0.336, 0.1645, 0.6493], ["O", 0.8648, 0.2604, 0.7143], ["Y", 0.671, 0.1307, 0.6807], ["O", 0.054, 0.561, 0.71], ["Lu", 0.5677, 0.329, 0.8034], ["O", 0.6387, 0.0891, 0.8611], ["Y", 0.0254, 0.4193, 0.8055], ["O", 0.8175, 0.6339, 0.8394], ["Y", 0.2043, 0.6678, 0.871], ["O", 0.0105, 0.4522, 0.8549], ["Lu", 0.9881, 0.3354, 0.9416], ["O", 0.1706, 0.3315, 0.7102], ["O", 0.517, 0.1062, 0.7884], ["Y", 0.0367, 0.3792, 0.6789], ["O", 0.3261, 0.6802, 0.9636], ["O", 0.477, 0.488, 0.7121], ["Lu", 0.9878, 0.2023, 0.7439], ["O", 0.0101, 0.0726, 0.8554], ["O", 0.6913, 0.4834, 0.7676], ["Y", 0.5492, 0.3756, 0.6821], ["O", 0.3907, 0.1169, 0.9091], ["O", 0.5647, 0.347, 0.8535], ["O", 0.4003, 0.7753, 0.904], ["O", 0.4645, 0.959, 0.7052], ["Lu", 0.0756, 0.2924, 0.8744], ["Lu", 0.8149, 0.9627, 0.9358], ["Lu", 0.4487, 0.1126, 0.8649], ["O", 0.1657, 0.1629, 0.7642], ["O", 0.3407, 0.8882, 0.8518], ["O", 0.8375, 0.6841, 0.647], ["O", 0.4977, 0.0069, 0.6471], ["O", 0.9973, 0.5108, 0.9647], ["O", 0.3423, 0.1778, 0.9633], ["Lu", 0.8844, 0.6679, 0.7934], ["O", 0.4893, 0.4874, 0.9598], ["Lu", 0.9865, 0.6602, 0.6756], ["Lu", 0.8285, 0.4433, 0.7337], ["O", 0.0549, 0.8824, 0.8137], ["O", 0.1684, 0.3265, 0.6481], ["Lu", 0.1887, 0.1716, 0.9327], ["O", 0.1389, 0.4893, 0.9083], ["Y", 0.0818, 0.9482, 0.74], ["O", 0.2951, 0.3424, 0.8968], ["O", 0.136, 0.4193, 0.7632], ["Lu", 0.1656, 0.1665, 0.6799], ["Lu", 0.3104, 0.9689, 0.6743], ["O", 0.7846, 0.5818, 0.7058], ["O", 0.3258, 0.6625, 0.6483], ["Y", 0.9328, 0.8428, 0.8632], ["Y", 0.4493, 0.084, 0.7395], ["O", 0.244, 0.8852, 0.7574], ["O", 0.8259, 0.6736, 0.9633], ["O", 0.667, 0.7948, 0.7071], ["O", 0.0812, 0.8687, 0.6954], ["O", 0.4558, 0.4576, 0.8027], ["O", 0.0064, 0.0062, 0.9613], ["O", 0.0126, 0.0143, 0.6469], ["Y", 0.202, 0.6503, 0.751], ["Y", 0.4843, 0.6651, 0.6776], ["O", 0.9813, 0.5599, 0.7718], ["O", 0.1543, 0.8246, 0.9619], ["O", 0.1732, 0.3376, 0.9615], ["O", 0.3257, 0.1464, 0.8265], ["Y", 0.3604, 0.5686, 0.9292], ["Lu", 0.7992, 0.4482, 0.8606], ["O", 0.9133, 0.1766, 0.7916], ["O", 0.5068, 0.5075, 0.6485], ["O", 0.9795, 0.0458, 0.7106]]}, "definitions": "The barrier for holes is the channel's valence edge less the insulator's, and that for electrons is the insulator's conduction edge less the channel's. By our own rule, the glass's valence edge passes over one filled level for every 20 anions, which in oxides usually puts it 0.2 to 0.7 eV under the highest, and with nitrogen can put it further. Its conduction edge passes over up to as many empty levels that are spread over fewer than ten atoms.", "run_times": ["r²SCAN and HSE06 on the channel's crystal (8 atoms): 8 s on 16 vCPUs (Intel Xeon).", "melt, quench and vibrations of the glass with PET-MAD, 6 runs (100 atoms): 643 to 2,662 s each on 4 vCPUs (AMD EPYC, Intel Xeon).", "r²SCAN relaxation of the glass in the DFT code, 6 runs (100 atoms): 148 to 822 s each on 16 vCPUs (AMD EPYC, Intel Xeon).", "levels of the glass in the DFT code, once with HSE06 and twice with dielectric-dependent PBE0, 6 runs (100 atoms): 433 to 948 s each on 16 vCPUs (AMD EPYC, Intel Xeon).", "melt and quench of the insulator on the channel with PET-MAD, 10 runs (270 atoms): 954 to 1,884 s each on 16 vCPUs (AMD EPYC).", "r²SCAN relaxation of the stack in the DFT code, 10 runs (366 atoms): 256 to 1,182 s each on 16 vCPUs (AMD EPYC, Intel Xeon)."]}